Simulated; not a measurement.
{"formula": "LaSb", "space_group": "P4/mmm", "property": "Bader charges", "method": {"name": "r²SCAN+rVV10, with Bader's analysis of the density", "program": "our DFT code", "known_error": "In our tests on over 100 crystals, our DFT code's and VASP's mean charges of an element differed by 0.01 e in the median, and by about 0.3 e at most, in perchlorates, where our DFT code's match a calculation with all the electrons."}, "notes": ["A Bader charge is not an oxidation state: in a salt it's usually smaller, and in an alloy it also counts how the atoms share the space.", "Our own script averages the atoms' charges, and gives any maximum of the density on a bond between two like atoms of a non-metal or metalloid to those atoms.", "Electrons between the atoms, as in an electride, count as an atom's unless the density has a maximum there.", "The values leave out spin–orbit coupling."], "values": {"mean_charges_e": {"La": 1.29, "Sb": -1.29}, "mean_basin_volumes_Å3": {"La": 24.2, "Sb": 35.8}}, "structure": {"cell": {"a": 4.174, "c": 3.442}, "sites": [["La", "1a", 0, 0, 0], ["Sb", "1d", 0.5, 0.5, 0.5]], "relaxed_in": "r²SCAN+rVV10", "starting_structure": "a calculated one from the Materials Project"}, "ground_state": {"method": "r²SCAN+rVV10", "program": "our DFT code", "energy_above_hull_meV_per_atom": 285, "magnetic_order": "none"}, "notes_on_the_results": {"notes": ["The remaining notes are on the crystal's structure and ground state.", "The crystal lies 285 meV per atom above another structure of this formula, a measured one (COD 1537613) in space group Fm-3m."]}, "run_times": {"this_property": ["Our DFT code, r²SCAN+rVV10 single point with Bader charges (2 atoms, 3,328 k-points): 14 s on 4 vCPUs (AMD EPYC)."]}}